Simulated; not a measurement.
{"material": "amorphous As₃₁Ge₁₃Se₅₆", "nominal_atomic_percent": {"As": 31.0, "Ge": 13.0, "Se": 56.0}, "how_its_cells_were_made": "A learned potential (a NEP) cooled 6 melts of about 100 atoms (starting temperature 1200 K) at 0.7 K/ps, under 0.3 GPa, and another, PET-MAD, annealed them. VASP, in r²SCAN+rVV10 without spin, then relaxed each glass's atoms and volume at 0 K. The melts were cooled under a load, which was chosen to bring six trial glasses near their measured densities. So fast a quench leaves more disorder than a real glass has, and the composition may really crystallise or unmix.", "cells": 6, "density": {"method": "The volume that VASP's r²SCAN+rVV10 gave after the learned potential's quench.", "known_error": "It was about 4% under the measured density in 32 chalcogenide glasses and films.", "g_per_cm3": 4.33}, "thermal_conductivity": {"method": "Calculated by the harmonic theory of Allen and Feldman, in r²SCAN+rVV10 without spin, by our plane-wave PAW DFT code. That relaxed each cell's atoms again at its volume, to 0.003 eV/Å, and found its force constants by perturbation theory, at 300 eV and Γ. They were interpolated to 4×4×4 wavevectors, with the long-ranged forces of the Born charges. Those forces are left out in cell 3, where the filled and empty levels at that k-point, which may be a defect's, lie within 0.5 eV, and the levels there are smeared by 0.05 eV. A mode's diffusivity sums its couplings to the others by the heat flux, and we gave that sum's delta function a Gaussian's standard deviation of 0.39 to 0.42 meV, which is four spacings of the lower half of the modes. The modes have Bose–Einstein statistics, and the structure is frozen at every temperature. Anharmonicity, the long free paths of sound waves, any electrons' heat and a film's interfaces are left out.", "known_error": "It usually reads low, and it failed its check on changes. For about 35 chalcogenide glasses and films at room temperature, it gave a median of about 0.75 of the measured value, and 0.6 to 1.15 for eight in ten. Most bulk selenides read about 0.7, as did Ge₂Sb₂Te₅, the best-measured film, while one laboratory's films and two Te-rich glasses mostly read high. It followed the changes among bulk Ge–Ga–Se glasses, but among like tellurides it did worse than assuming none. Other temperatures are unchecked, and many such glasses soften or crystallise below 600 K.", "numerical_tests": "In tests on about ten chalcogenide cells, another k-point moved the value at 300 K by up to 4%, and the recommended 500 eV by about 1% at most. Leaving out the Born charges' forces lowered it by 2 to 6%. VASP's force constants, with our own sum, gave 7% more in one cell. Twice the atoms moved GeSe₂'s by −1 ± 3%.", "at_300_k_w_per_m_k": 0.152, "its_standard_error_over_the_cells": 0.001, "by_cell_at_300_k_w_per_m_k": {"1": 0.155, "2": 0.147, "3": 0.15, "4": 0.155, "5": 0.152, "6": 0.151}, "thermal_diffusivity_at_300_k_mm2_per_s": 0.114, "by_temperature_w_per_m_k": {"100 K": 0.136, "150 K": 0.144, "200 K": 0.148, "250 K": 0.15, "300 K": 0.152, "400 K": 0.153, "500 K": 0.153, "600 K": 0.154}}, "minimum_thermal_conductivity": {"method": "Cahill and Pohl's formula, for comparison, with the speeds of sound from Voigt's averages of VASP's r²SCAN+rVV10 elastic constants. For those a learned potential proposed how the ions follow a strain.", "known_error": "It reads high. For about 35 chalcogenides, the value at 300 K was a median 1.3 times the measured one, and 1.1 to 2.1 for eight in ten. Such cells' Young's moduli average about 14% under the measured ones, so the speeds are probably a little low.", "longitudinal_and_transverse_speeds_km_per_s": [2.24, 1.21], "at_300_k_w_per_m_k": 0.27, "at_high_temperature_w_per_m_k": 0.27}, "thermodynamics": {"method": "Our harmonic sums over the same r²SCAN+rVV10 modes of our DFT code, at constant volume.", "known_error": "They weren't checked against measurements. They leave out anharmonicity, expansion, the glass transition and the configurational entropy.", "heat_capacity_j_per_g_k": {"100 K": 0.22, "150 K": 0.265, "200 K": 0.288, "250 K": 0.3, "300 K": 0.307, "400 K": 0.314, "500 K": 0.318, "600 K": 0.32}, "vibrational_entropy_at_300_k_j_per_k_and_mole_of_atoms": 40.3, "zero_point_energy_mev_per_atom": 27.6}, "vibrations": {"method": "Our sums over the same harmonic r²SCAN+rVV10 modes and Allen–Feldman diffusivities of our DFT code, with the cells pooled. A participation ratio is 1 where all atoms share a mode's energy equally.", "known_error": "They weren't checked against measurements. In four cells of various glasses, VASP's wavenumbers agreed within about 5 cm⁻¹ (root mean square). So small a cell describes the lowest band poorly, and overstates a localised mode's participation ratio.", "columns": ["per cent of the modes", "their mean diffusivity in mm²/s", "per cent of the conductivity at 300 K", "their mean participation ratio at Γ", "per cent of the infrared intensity at Γ, by the Born charges of cells 1, 2, 4, 5 and 6"], "by_wavenumber_per_cm": {"0 to 20": [2.5, 0.457, 10.5, 0.43, 0.1], "20 to 40": [8.3, 0.296, 22.6, 0.48, 0.6], "40 to 60": [9.8, 0.216, 19.6, 0.46, 1.4], "60 to 80": [10.4, 0.166, 15.9, 0.45, 2.4], "80 to 100": [9.8, 0.133, 11.9, 0.44, 2.7], "100 to 120": [8.5, 0.094, 7.3, 0.39, 3.0], "120 to 140": [5.4, 0.054, 2.6, 0.28, 2.2], "140 to 160": [2.6, 0.018, 0.4, 0.14, 1.6], "160 to 180": [0.8, 0.007, 0.0, 0.06, 1.2], "180 to 200": [3.6, 0.014, 0.5, 0.11, 7.0], "200 to 220": [6.0, 0.024, 1.2, 0.14, 17.5], "220 to 240": [8.3, 0.032, 2.2, 0.18, 19.4], "240 to 260": [9.5, 0.033, 2.6, 0.21, 16.9], "260 to 280": [7.0, 0.03, 1.7, 0.18, 10.6], "280 to 300": [5.3, 0.022, 0.9, 0.1, 9.1], "300 to 320": [1.9, 0.011, 0.2, 0.07, 3.9], "320 to 340": [0.2, 0.002, 0.0, 0.03, 0.3]}}, "dielectric_response": {"method": "Perturbation theory in r²SCAN+rVV10 by our DFT code, on one shifted k-point, with the ions' part from the harmonic modes at Γ. One soft mode can dominate that part in a cell, so these are medians over cells 1, 2, 4, 5 and 6.", "known_error": "These weren't checked against measurements, and defect levels in a quenched cell's gap can inflate them. In 99 chalcogenide cells the electronic constant was a median 6% above that of a method in VASP, and the static one 9%. In cell 4, the program warned that the k-points may be too few for this response.", "electronic_dielectric_constant": 7.55, "static_dielectric_constant": 10.5, "mean_born_charges_e": {"As": 1.17, "Ge": 2.44, "Se": -1.22}}, "run_times": ["r²SCAN+rVV10 relaxation, perturbation theory with a field and Allen–Feldman sums in our DFT code, 5 runs (98 to 102 atoms): 956 to 1,231 s each on 16 vCPUs (AMD EPYC).", "r²SCAN+rVV10 relaxation, perturbation theory and Allen–Feldman sums in our DFT code (98 atoms): 959 s on 16 vCPUs (AMD EPYC)."]}